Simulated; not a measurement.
{"property": "capture of carriers at a defect's level", "host": "α-Al₂O₃", "formula": "Al2O3", "space_group": "R-3c", "defect": "an interstitial Al", "symbol": "Al_i", "level": "(0/-1)", "method": "Every value is calculated by DFT, and not measured, in our plane-wave PAW DFT code. Each is under its method's name: the screened hybrid HSE06; DD-r²SCAN, which is r²SCAN with a share of 1/ε∞ = 0.322 of unscreened exact exchange; the middle-range hybrid HISS; or plain r²SCAN, whose gap is too narrow. The cell has 190 sites, on r²SCAN's lattice, with one mean-value k-point and smooth cutoffs centred on 510 eV (HSE06 and HISS) and 540 eV (DD-r²SCAN and r²SCAN). Each charge's start came from a search of many sites, shapes and spins in r²SCAN and HSE06. HSE06 relaxed those starts. To find two states that a downhill path joins, one charge's structure is then given the other charge and relaxed. Each method relaxed both states at those spins, and followed each along the line through the minima, with closed shells kept unpolarised. Lower electronic states were searched for at both minima's structures, and not at the other points. The points take a looser SCF tolerance than the default, which moved a test's energy by under 0.2 meV. Where the carrier leaves its orbital on the defect, the difference of the two curves is extended as a straight line. Levels have Kumagai and Oba's correction (Phys. Rev. B 89, 195205), and count from that method's own band edges. The ions beyond the cell are added, as a second vibration that a point charge displaces, to the relaxation energies, Huang–Rhys factors, light, barriers and cross-sections. Cross-sections follow Alkauskas, Yan and Van de Walle (Phys. Rev. B 90, 075202), on each method's anharmonic curves. All take HSE06's electron–phonon coupling with the bands within 26 meV of the edge, uncorrected for the cell's charge, and a point charge's Sommerfeld factor at HSE06's harmonic mean mass. That analysis is by our own code. There is no spin–orbit coupling, dispersion term, vibrational entropy or narrowing of the gap by vibrations.", "lab_check": {"result": "This kind missed most of the marks that were set before it was compared with measurements. Only its levels passed. The figures are HSE06's, mostly for Si, Ge and GaN, and no gate oxide or silicon nitride was checked.", "levels": "Passed in HSE06 and DD-r²SCAN, and missed in the other two. 55 of 57 were found, and missed by 0.13 eV on average (10% of the gap), and by up to 0.67. DD-r²SCAN's missed by 0.13, HISS's by 0.18 and r²SCAN's by 0.28. Differences within a host missed by 0.14 eV, which is 90% of their mean size, though those over 0.2 eV had the right sign in 93% of pairs. The only three in oxides (Ga₂O₃ and ZnO) were all about 0.4 eV too shallow (34 to 71% of their depth). HSE06's gaps of GaN and AlN are 8% too narrow, and the other hybrids' 5 to 16% too wide. Oxides' gaps may be further off.", "relaxation_energies": "Missed. 20 were too large by 0.17 eV on average (53% of the measured mean), as an offset and not a factor, and the other hybrids' were larger still. In GaN about 0.07 eV of that comes from how the measured ones are defined. Changes within a host were good to 28%, and those over 0.1 eV had the right sign in 96% of pairs. Ten phonon energies were 37% too low, largely as they leave out the ions beyond the cell.", "light": "Missed. All 16 energies were too low, by 0.45 eV on average (17%; DD-r²SCAN's missed by 12% and HISS's by 11%) and by up to 1.3 in ZnO, though changes over 0.2 eV within a host all had the right sign. Ten widths in GaN were within 11% on average, but their order was unreliable.", "cross_sections": "Missed badly. 30 of 44 got a value. The 16 that release under three times their relaxation energy were off by a median factor of 10, and by up to 10⁵. The other 14 were off by a median factor of about 6,000, and by up to 10¹⁰ or more, nearly all too low, as were all 7 at attractive centres.", "barriers": "Missed. The cross-sections' own had a value for only 11, which missed by 0.02 eV on average, or as much as their size. Of the 16 classical barriers on the curves, 8 were under 0.1 eV, and the rest were 0.12 to 2.3 eV. So a high barrier or a small cross-section here doesn't show that the real capture is slow."}, "known_error": "A random sample, of 69 levels of 25 defects, was repeated in HSE06 in a cell about twice as large, at one k-point. In gaps over 2 eV the levels moved by 0.3% of the gap on average, the relaxation energies by 1.5% of their mean and the barriers by 5% of theirs. In narrower gaps those were 1.3%, 7% and 27%, the last mostly in a few cases. Cross-sections typically moved under twofold, but at worst by over 10⁵ (in Ge). By the later, fuller set of those repeats, about one in nine distances between the minima, and one in seven Huang–Rhys factors, moved by 10% or more. Searching 26 crossings in all coordinates changed their barriers by about 20% of their mean, and lowered 5 by over 0.1 eV. In a small cell, VASP's HSE06 repeated 172 sums of the two relaxation energies to 0.3% of their mean in the wider gaps, and to 0.5% in the narrower. In one more it ended in another electronic state, and was 55% higher. A barrier that rests on an extended curve is rough. Searching 47 defects again, with three times the random moves, found a state that was over 0.1 eV lower at 5 of their 154 stable charges (3%), all in oxides.", "definitions": "Q is the mass-weighted distance along the straight line from the higher charge's minimum (x = 0) to the lower's (x = 1). A charge's relaxation energy is its energy at the other's structure above its own minimum. Its phonon energy is from the cell's curvature along Q about that minimum, and its Huang–Rhys factor counts the phonons in its relaxation. A barrier on the curves is the least classical energy at which the two states meet, with the carrier at its band's edge. Tunnelling or a crossing off the line can make a real activation energy far lower, and a repulsive centre's field adds to it. Marcus's is (released − λ)²/4λ, for the mean relaxation energy λ, where the two are within twofold. A capture is inverted if it releases more than the final charge's relaxation energy. Light's energies are vertical ones, between the level and that band's edge. They're given where they lie in the gap and both charges keep the carrier on the defect, and don't show that it glows. A width is at half height, for a Gaussian. It takes one vibration along the line for all those in the cell, and so is narrower than they would give wherever soft and stiff ones both take part. A cross-section is for direct capture by many phonons alone, into one final structure, and is the coefficient over √(3kT/m), with the density-of-states mass. It leaves out capture through excited or hydrogen-like states, other vibrations, Auger capture and light, so a real one can be far larger. The carrier is taken to be in its band, though many oxides trap holes by themselves. A host's atom between the sites, with an empty site beside it, has sometimes just swung aside by about 1 Å, with its bonds whole. A small v is a vacancy.", "notes_with_values_in_HSE06_unless_they_name_another_method": ["Some of these results are doubtful; see the notes after them."], "band_gap_eV": {"HSE06": 8.11, "DD-r²SCAN": 10.15, "HISS": 9.45, "r²SCAN": 7.15}, "level_above_valence_band_eV": {"HSE06": 7.43, "DD-r²SCAN": 8.74, "HISS": 8.25, "r²SCAN": 6.79}, "distance_between_the_minima_u½Å": {"HSE06": 2.33, "DD-r²SCAN": 2.2, "HISS": 2.19, "r²SCAN": 2.31}, "longest_move_of_an_atom_Å": {"HSE06": 0.27, "DD-r²SCAN": 0.25, "HISS": 0.24, "r²SCAN": 0.27}, "part_of_each_relaxation_energy_from_ions_beyond_the_cell_eV": 0.39, "states": [{"charge": 0, "net_spin_μB": 1, "structure_in_HSE06": "One Al lies between the sites, with 3 O at 1.81 Å. One Al lies between the sites, with 3 O at 1.80 Å and 1 Al at 2.23 Å. A 6-fold site of Al is empty, 1.17 Å from the Al and 1.24 Å from the Al. Those two atoms are 2.42 Å apart. Of the host's other atoms, these have drawn apart: Al–O from 1.97 to 2.94 Å, Al–O from 1.97 to 2.94 Å and Al–O from 1.97 to 2.94 Å.", "relaxation_energy_eV": {"HSE06": 1.47, "DD-r²SCAN": 1.72, "HISS": 1.74, "r²SCAN": 1.46}, "phonon_energy_meV": {"HSE06": 44, "DD-r²SCAN": 48, "HISS": 49, "r²SCAN": 43}, "Huang_Rhys_factor": {"HSE06": 28.0, "DD-r²SCAN": 31.0, "HISS": 31.0, "r²SCAN": 28.0}}, {"charge": -1, "net_spin_μB": 0, "structure_in_HSE06": "One Al lies between the sites, with 3 O at 1.87 Å and 2 Al at 2.22 Å. Of the host's other atoms, these have drawn apart: Al–O from 1.97 to 2.90 Å, Al–O from 1.97 to 2.90 Å, Al–O from 1.97 to 2.90 Å, O–Al from 1.97 to 2.90 Å and Al–O from 1.97 to 2.90 Å, and 1 more pairs.", "relaxation_is_a_rough_one_from_an_extended_curve_in": "r²SCAN", "relaxation_energy_eV": {"HSE06": 1.48, "DD-r²SCAN": 1.73, "HISS": 1.79, "r²SCAN": 1.38}, "phonon_energy_meV": {"HSE06": 48, "DD-r²SCAN": 53, "HISS": 54, "r²SCAN": 46}, "Huang_Rhys_factor": {"HSE06": 27.0, "DD-r²SCAN": 29.0, "HISS": 30.0, "r²SCAN": 25.0}}], "electron_capture": {"reaction": "Al_i(0) + e⁻ → Al_i(-1)", "centre": "neutral", "energy_released_eV": {"HSE06": 0.69, "DD-r²SCAN": 1.41, "HISS": 1.19, "r²SCAN": 0.36}, "barrier_on_the_curves_eV": {"DD-r²SCAN": 0.02, "HISS": 0.06}, "Marcus's_barrier_eV": {"HSE06": 0.11, "DD-r²SCAN": 0.01, "HISS": 0.05, "r²SCAN": 0.2}, "absorbed_light_that_frees_the_carrier_eV": {"HSE06": 2.16, "DD-r²SCAN": 3.13, "HISS": 2.93, "r²SCAN": 1.82}, "direct_multiphonon_cross_section_at_300_K_cm²": {"HSE06": 7.6e-16, "DD-r²SCAN": 3.2e-14, "HISS": 8.5e-15, "r²SCAN": 2.6e-17}, "its_range_among_the_hybrids_in_decades": 1.6, "in_HSE06": {"coupling_eV_per_u½Å": 0.11, "coupling_taken_at": "Al_i(-1)", "Sommerfeld_factor_at_300_K": 1.0, "coefficient_at_300_K_cm³_per_s": 1.4e-08, "cross_section_cm²": {"150 K": 3.6e-16, "450 K": 1.4e-15}, "its_activation_energy_near_300_K_eV": 0.04}}, "hole_capture": {"reaction": "Al_i(-1) + h⁺ → Al_i(0)", "centre": "attractive", "energy_released_eV": {"HSE06": 7.43, "DD-r²SCAN": 8.74, "HISS": 8.25, "r²SCAN": 6.79}, "barrier_on_the_curves_eV": {"HSE06": "not found, as the level stops moving", "DD-r²SCAN": "not found, as the level stops moving", "HISS": "not found, as the level stops moving", "r²SCAN": "not found, as the level stops moving"}, "Marcus's_barrier_eV": {"HSE06": "over 2.5", "DD-r²SCAN": "over 2.5", "HISS": "over 2.5", "r²SCAN": "over 2.5"}, "emitted_light_eV": {"HSE06": 5.96, "DD-r²SCAN": 7.01, "HISS": 6.51, "r²SCAN": 5.33}, "its_width_at_0_K_eV": {"HSE06": 0.58}, "no_cross_section": "The curves give none."}, "agreement_between_methods": {"the_level_lies": {"in the gap's upper half": "HSE06, DD-r²SCAN, HISS and r²SCAN"}, "the_electron's_capture_is": {"not inverted": "HSE06, DD-r²SCAN, HISS and r²SCAN"}, "the_hole's_capture_is": {"inverted": "HSE06, DD-r²SCAN, HISS and r²SCAN"}, "range_of_λ_among_the_hybrids_as_percent_of_its_mean": 17}, "atoms_in_HSE06": {"orbital_that_takes_the_carrier": "By Löwdin's projections at x = 0.5 and one k-point, which can make like atoms differ, it has 34% on Al2 (mostly p) and 27% on Al1 (mostly s), and 2% on the half of the atoms that is furthest from the defect.", "bonds_and_near_distances_that_change_most_Å_from_0_to_-1": ["Al1–Al2 2.418 → 2.219", "O8–Al6 2.080 → 2.001", "O7–Al4 2.080 → 2.001", "O9–Al5 2.080 → 2.001", "O1–Al2 1.800 → 1.869", "O3–Al2 1.800 → 1.869"], "columns": "atom | place at x = 0, in Å from the defect's middle | move to x = 1, in Å | moments at x = 0 and 1, in μB | Bader charges likewise", "nearest_atoms": ["Al1 | 0.00 0.00 -1.20 | 0.00 0.00 0.27 | 0.28 0.00 | 2.40 2.28", "Al2 | 0.00 0.00 1.22 | 0.00 0.00 0.07 | 0.27 0.00 | 2.31 2.30", "O1 | -1.80 -0.06 1.13 | -0.07 0.06 0.16 | 0.05 0.00 | -1.75 -1.75", "O2 | 0.84 1.59 1.13 | 0.09 0.03 0.16 | 0.05 0.00 | -1.75 -1.75", "O3 | 0.95 -1.53 1.13 | -0.02 -0.09 0.16 | 0.05 0.00 | -1.74 -1.75", "O4 | -1.00 1.49 -1.01 | -0.02 0.02 -0.06 | 0.06 0.00 | -1.74 -1.76", "O5 | -0.79 -1.61 -1.01 | -0.01 -0.03 -0.06 | 0.06 0.00 | -1.74 -1.76", "O6 | 1.79 0.12 -1.01 | 0.03 0.01 -0.06 | 0.06 0.00 | -1.74 -1.76", "Al3 | 0.00 0.00 3.45 | 0.00 0.00 0.06 | 0.01 0.00 | 2.32 2.28", "O7 | 0.71 1.42 -2.98 | 0.02 0.05 -0.07 | 0.00 0.00 | -1.73 -1.73", "O8 | -1.58 -0.10 -2.98 | -0.05 -0.01 -0.07 | 0.00 0.00 | -1.73 -1.73", "O9 | 0.88 -1.32 -2.98 | 0.04 -0.04 -0.07 | 0.00 0.00 | -1.73 -1.73", "Al4 | -0.03 2.78 -4.37 | 0.01 -0.01 -0.01 | 0.00 0.00 | 2.59 2.59", "Al5 | 2.42 -1.37 -4.37 | -0.01 0.00 -0.01 | 0.00 0.00 | 2.59 2.59", "Al6 | -2.40 -1.42 -4.37 | 0.01 0.01 -0.01 | 0.00 0.00 | 2.59 2.59"], "Bader_electrons_on_no_atom_in_the_whole_cell": [1.58, 2.12]}, "curves_in_HSE06": {"columns": "x | Q in u½Å | the cell's energy in eV above its own minimum, of Al_i(0) | of Al_i(-1). Brackets mark a point that the curve leaves out, as one charge's electrons are changing their state there or before it, and a dash one that wasn't obtained.", "points": ["-1.65 | -3.84 | (2.418) | –", "-1.07 | -2.50 | 1.327 | (2.595)", "-0.70 | -1.62 | 0.597 | (2.130)", "-0.34 | -0.79 | 0.141 | (1.629)", "0.00 | 0.00 | 0.000 | 1.090", "0.25 | 0.58 | 0.077 | 0.684", "0.50 | 1.17 | 0.305 | 0.330", "0.75 | 1.75 | 0.672 | 0.088", "1.00 | 2.33 | 1.076 | 0.000", "1.32 | 3.08 | 1.508 | 0.159", "1.62 | 3.77 | (2.085) | 0.614", "1.92 | 4.48 | – | 1.411", "2.23 | 5.21 | – | 2.609"]}, "host_crystal": {"primitive_cell_Å": ["-4.7596 0.0000 0.0000", "2.3798 -4.1219 0.0000", "-2.3798 1.3740 4.3321"], "supercell_matrix": [[-2, -3, -1], [0, 2, -1], [3, 0, -1]], "nearest_image_Å": 12.7, "means_over_directions_in_r²SCAN": {"optical_permittivity": 3.1, "static_permittivity": 10.1, "mean_longitudinal_optical_phonon_meV": 108}, "masses_of_one_band_and_valley_in_HSE06": {"electron": {"density_of_states": 0.38, "harmonic_mean": 0.38}, "hole": {"density_of_states": 2.1, "harmonic_mean": 0.9}}}, "notes_on_the_results": {"notes_with_values_in_HSE06_unless_they_name_another_method": ["This Al_i(-1) lies 0.07 eV above the lowest that was found at that charge, and so is metastable. The level between the two charges' lowest states is at 7.36 eV from the valence band's edge.", "At the other charge's structure Al_i(-1) has a lower electronic state than the one whose values are given: by 0.09 eV in HSE06 (net spin 0 μB).", "In HSE06, DD-r²SCAN, HISS and r²SCAN the level stops moving along the line before it reaches the valence band. An excited state, which an extended curve may follow, or other motions could still take it there, so this doesn't show that holes are captured slowly.", "In DD-r²SCAN, HISS and r²SCAN the carrier changes its orbital on the defect between the minima. The curves keep to one orbital, so barriers beyond that change are less sure."]}, "run_times": ["HSE06 relaxation and search for lower electronic states in our DFT code, 4 runs (191 atoms): 18 to 22 s each on one H100.", "HSE06 in our DFT code: both charges' relaxations, the points of both curves, and the searches for lower electronic states (191 atoms): 133 s on one H100.", "HSE06 relaxation of the perfect supercell, and band edges in the primitive cell, in our DFT code (190 atoms): 22 s on one H200.", "HSE06 electron–phonon couplings with the band edges in our DFT code (191 atoms): 108 s on one H100.", "DD-r²SCAN in our DFT code: both charges' relaxations, the points of both curves, and the searches for lower electronic states (191 atoms): 225 s on one H100.", "DD-r²SCAN relaxation of the perfect supercell, and band edges in the primitive cell, in our DFT code (190 atoms): 14 s on one H200.", "HISS in our DFT code: both charges' relaxations, the points of both curves, and the searches for lower electronic states (191 atoms): 185 s on one H100.", "HISS relaxation of the perfect supercell, and band edges in the primitive cell, in our DFT code (190 atoms): 28 s on one H200.", "r²SCAN in our DFT code: both charges' relaxations, the points of both curves, and the searches for lower electronic states (191 atoms): 650 s on 32 vCPUs (AMD EPYC 9755).", "r²SCAN relaxation of the perfect supercell, and band edges in the primitive cell, in our DFT code (190 atoms): 12 s on 32 vCPUs (AMD EPYC)."]}